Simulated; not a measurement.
{"property": "binding of a point defect to a dislocation", "host": "AlSb", "host_structure": "zinc-blende", "dislocation": "90° Shockley partial", "burgers_vector": "1/6⟨112⟩, 2.52 Å long", "line": "⟨110⟩", "glide_plane": "{111}", "core": "Sb core", "form": "glide set, with the double-period reconstruction", "defect": "interstitial Li", "series": ["Interstitials at the 90° Shockley partial (Sb core; double period) in AlSb, by defect", "Interstitial Li at the dislocations of AlSb, by dislocation"], "definition": "The defect's energy in the perfect crystal less that at its best place found at the core, each over the same cell without it, so that a positive value means attraction. The defect is defined by the atoms added and removed, and may take any shape. The main value has the Fermi level 40% of the way up each method's own gap, which is about as near to the middle as the clean cores stay neutral in both r²SCAN and HSE06, and on each side the charge that HSE06 makes stable there, among those found. The cores' own bands keep their filling.", "cell": "A periodic cell of 576 atoms, 17.5 Å long along the line, has two straight dislocations of opposite sign, joined by a ribbon of intrinsic stacking fault. Each lies 21 Å from the nearest other, and the cell was strained to cancel its mean stress, except along the line. The two cores are chemically unlike, and can carry opposite charges, which shifts each one's electrostatic potential. One dislocation takes the defect.", "method": "Plane-wave PAW DFT in our DFT code, at 0 K, with no vibrations or spin–orbit coupling. Every run has a cutoff of 330 eV (the middle of its fade, and below the program's default for many elements), with our DFT code's larger frozen core for Sb, and Gaussian smearing of 0.01 eV. r²SCAN relaxed the structures, at its own lattice. The values in HSE06 and a dielectric-dependent r²SCAN hybrid (9.7% exact exchange, which is 1/ε∞ in r²SCAN) are single points on those. Each supercell's energy follows our DFT code's search for lower electronic states, magnetic ones included. The reference is a perfect supercell of 576 atoms with the same length along the line. Forces are under 0.02 eV/Å, at the k-point (¼, ¼, ¼). Charged cells have Kumagai and Oba's correction, with r²SCAN's static permittivity (a mean of 11.6), and the two cells are aligned by the potential at the atoms farthest from the cores. A charge counts only where our own test finds its carriers bound to the defect, and not spread through the cell or along a core. A carrier that only a hybrid's own relaxation would trap is missed.", "search": "At the core the learned potential PET-MAD made 96 relaxations, from unlike hollows and other places and from random leaps. At each charge of the main search another learned potential relaxed 76 starts. In 256 more in all, the interstitial had changed places with a near atom. DFT relaxed 58 structures: the lowest of those, and at other charges its own lowest and some with a bond opened, and some for their likeness to the crystal's best, and some in or beside the form in which the clean core traps a pair of carriers, and some from forms that were found for like defects or in other cells. The perfect crystal was searched likewise, with 17 in DFT.", "known_errors": "This kind of calculation missed its small check against measurements. In Si, r²SCAN binds neutral O 44% and neutral B 90% more strongly than measured, and neutral Au 53% more weakly, though measurements average over sites. A weaker check of sites, mostly against images of nitride alloys, passed with 9 of 10: in eight cases in GaN, AlN and diamond (four from one experiment) r²SCAN puts the solute on the observed side of the core, as its size alone would, and in GaN it picks the dislocation that gathers more Al, but not the one that gathers more Mg. Binding energies in other hosts, and the charge levels, are unchecked. In 15 repeats, a cell with 1.8 times the atoms changed r²SCAN's binding by 0.025 eV (3%) on average, and by up to 0.08 eV (20%) for a charged dopant in GaAs. In 5, a longer line changed it by 0.016 eV (1%) on average. In 29 random cases, two searches from different seeds, one twice as wide and neither with exchanges of atoms, gave main values within 0.05 eV in 25. For a vacancy and an interstitial in SiC they differed by 0.6 and 0.7 eV (19 and 66%). In 6 cases the energy at some charge differed by over 0.1 eV, so the other charges and the levels are less sure. On 67 bindings in 14 semiconductors, r²SCAN in VASP differed by 0.024 eV (2%) on average, and at most by 0.18 eV (43%), for Cu in InP. That leaves out five in which VASP ended in another spin state, and those in which it gave no value. In 58 tests of r²SCAN, PBEsol and RPBE on small cells, these settings gave forces within 0.5% of those at 600 eV with the default cores.", "doubts": ["A charged defect's binding here includes the electrostatic potential of a charged line, which depends on the distance to the other core, and in a real crystal on its screening.", "Some of these results are doubtful; see the notes after them."], "charge": {"at_the_core": -1, "in_the_perfect_crystal": 1}, "binding_energy_eV": {"r²SCAN": 0.62, "HSE06": 0.42, "dielectric-dependent r²SCAN hybrid": 0.54}, "by_charge": {"+3": {"r²SCAN at the core": "not calculated", "r²SCAN in the perfect crystal": "leaves holes in a band"}, "+2": {"r²SCAN at the core": "not calculated", "r²SCAN in the perfect crystal": "leaves holes in a band"}, "+1": {"r²SCAN at the core": "6 Sb + 5 Al at 2.80–3.47 Å, 0.0 μB", "r²SCAN in the perfect crystal": "4 Sb + 6 Al at 2.73–3.14 Å, 0.0 μB", "binding_eV": {"r²SCAN": -0.06, "HSE06": -0.05}}, "0": {"r²SCAN at the core": "4 Sb + 4 Al at 2.71–3.36 Å, 1.0 μB", "r²SCAN in the perfect crystal": "1 Al + 4 Sb at 2.50–2.85 Å, 1.0 μB, and metastable, as freeing carriers to a band gains 0.78 eV"}, "−1": {"r²SCAN at the core": "4 Sb + 3 Al at 2.62–3.15 Å, 0.0 μB", "r²SCAN in the perfect crystal": "4 Sb + 1 Al at 2.53–2.80 Å, 0.0 μB", "binding_eV": {"r²SCAN": 2.46, "HSE06": 2.38}}, "−2": {"r²SCAN at the core": "4 Sb + 3 Al at 2.71–3.10 Å, 1.0 μB", "r²SCAN in the perfect crystal": "leaves electrons in a band"}, "−3": {"r²SCAN at the core": "4 Sb + 3 Al at 2.64–3.16 Å, 0.0 μB", "r²SCAN in the perfect crystal": "leaves electrons in a band"}}, "charge_levels": {"about": "Transitions between the charges that count, in eV above the perfect crystal's valence edge, so with no shallow, hydrogen-like ones. HSE06 has only the charges that r²SCAN makes stable, or nearly so, in or near its gap, at the core or in the crystal. The core's are given only within the window in which the clean core stays neutral, as judged by the clean array's bands and by opening a bond to trap two carriers. Here it's narrowed by a deeper trap, which separate runs found by relaxing a guest's charged form without the guest.", "r²SCAN": {"crystal's_gap": 1.52, "in_the_perfect_crystal": "none found", "window": [0.31, 0.63], "at_the_core": {"−1/−2": 0.57}, "binding_eV_with_the_Fermi_level_at_the_window's_ends": [0.03]}, "HSE06": {"crystal's_gap": 1.79, "in_the_perfect_crystal": {"+1/−1": 1.7}, "window": [0.31, 0.85], "at_the_core": {"+1/−1": 0.48, "−1/−3": 0.8}, "binding_eV_with_the_Fermi_level_at_the_window's_ends": [-0.05]}}, "by_place": {"about": "r²SCAN's binding at each unlike place that it relaxed, with the charge +1 there and in the perfect crystal. It leaves out 3 where the defect didn't hold that charge or the other dislocation changed, which may be lower.", "columns": ["x from the core's middle (Å)", "y", "the clean site's volume (% over the crystal's)", "nearest atoms", "binding (eV)"], "rows": [[9.4, 1.7, 0.7, "6 Sb + 5 Al at 2.80–3.47 Å", -0.06], [-3.6, 5.8, 2.2, "4 Sb + 6 Al at 2.72–3.22 Å", -0.12], [-2.3, 2.0, 4.9, "4 Sb + 5 Al at 2.84–3.44 Å", -0.17], [-1.0, -5.2, -3.2, "4 Sb + 6 Al at 2.68–3.24 Å", -0.18], [6.3, -2.0, -0.5, "5 Al + 6 Sb at 2.84–3.54 Å", -0.19], [-1.0, -5.1, -3.4, "4 Sb + 6 Al at 2.67–3.31 Å", -0.2], [1.7, 1.7, 4.0, "5 Sb + 6 Al at 2.90–3.58 Å", -0.26]]}, "structures_in_r²SCAN": {"about": "Of the main states. Atoms are given in Å from the guest, with z along the line, and at the core y normal to {111}. The crystal's nearest neighbours are 2.68 Å apart. An interstitial's clean site is the six nearest atoms of the clean cell. A Löwdin charge depends on its basis, and suits only a comparison of the two places.", "clean_core": {"period_ang": 8.74, "in_8.74_ang_of_line": {"rings_of_3_4_5_or_7_atoms": {"5": 4, "7": 8}, "atoms_without_their_four_usual_neighbours": {"Sb bonded to 3 Al and 1 Sb": 4}}, "shortest_and_longest_bonds_ang": {"Al–Sb": [2.61, 2.79], "Sb–Sb": [2.9, 2.9]}, "least_and_greatest_bond_angle_deg": [95, 133]}, "at_the_core": {"ang_from_the_core's_middle": 2.5, "side": "away from the extra half-plane (stretched)", "clean_site's_Voronoi_volume_percent_over_the_crystal's": 4.0, "electron's_potential_energy_at_the_clean_site_over_the_far_atoms'_eV": -0.48, "nearest_atoms": "4 Sb + 3 Al at 2.62–3.15 Å", "host_atoms_that_moved_over_0.3_bonds": 4, "Lowdin_charge_e": 0.69, "moment_added_to_the_cell_muB": 0.0, "charge_correction_eV": 0.06, "atoms": ["Li 0.00 0.00 0.00", "Sb -1.50 -1.93 -0.95", "Sb 1.51 -1.88 1.11", "Sb 2.02 1.71 -1.08", "Sb -2.02 1.70 1.20", "Al 0.69 2.60 1.18", "Al 2.74 -0.98 -1.09", "Al -2.72 -0.99 1.25", "Al 0.52 2.58 -3.20", "Al -2.73 -0.90 -3.02", "Sb -2.11 1.74 -3.15", "Al 2.74 -0.88 3.19", "Sb 2.09 1.76 3.34", "Al -3.35 2.67 -0.97"]}, "in_the_perfect_crystal": {"nearest_atoms": "4 Sb + 6 Al at 2.73–3.14 Å", "host_atoms_that_moved_over_0.3_bonds": 0, "Lowdin_charge_e": 0.73, "moment_added_to_the_cell_muB": 0.0, "charge_correction_eV": 0.06, "atoms": ["Li 0.00 0.00 0.00", "Sb 0.00 -2.73 0.00", "Sb -1.29 0.91 -2.23", "Sb -1.29 0.91 2.23", "Sb 2.57 0.91 0.00", "Al 2.56 -1.81 0.00", "Al -1.28 -1.81 2.22", "Al -1.28 -1.81 -2.22", "Al 1.28 1.81 2.21", "Al 1.28 1.81 -2.22", "Al -2.56 1.81 0.00"]}}, "notes_on_the_results": {"doubts": ["Atoms over two bonds from the defect moved by up to 1.4 Å, so the core has shifted or been rebuilt, and the value holds for one defect in each 17 Å of line."]}, "run_times": ["r²SCAN relaxation of the host alone in the dipole's cell, with a search for lower electronic states, in our DFT code (576 atoms): 659 s on 32 vCPUs (AMD EPYC).", "a search of a defect's sites and shapes, with the learned potential PET-MAD, 2 runs (576 atoms): 330 to 552 s each on 16 vCPUs (AMD EPYC, AMD EPYC 9755).", "r²SCAN relaxation of the defect in the dipole's cell, with a search for lower electronic states, in our DFT code, 58 runs (577 atoms): 36 to 174 s each on one H100.", "relaxations with a learned potential, and not DFT, 19 runs (577 atoms): 3 to 24 s each on one shared H100.", "r²SCAN relaxation of the host after the guest has left, in the dipole's cell, with a search for lower electronic states, in our DFT code, 6 runs (576 atoms): 51 to 136 s each on one H100.", "HSE06 single point of the defect in the dipole's cell, with a search for lower electronic states, in our DFT code, 5 runs (577 atoms): 65 to 71 s each on one H100.", "HSE06 single point of the host alone in the dipole's cell, with a search for lower electronic states, in our DFT code (576 atoms): 63 s on one H100.", "r²SCAN relaxation of carriers that the clean core traps, in the dipole's cell, with a search for lower electronic states, in our DFT code, 2 runs (576 atoms): 58 to 95 s each on one H100.", "HSE06 single point of carriers that the clean core traps, in the dipole's cell, with a search for lower electronic states, in our DFT code (576 atoms): 68 s on one H100.", "dielectric-dependent r²SCAN hybrid single point of the defect in the dipole's cell, with a search for lower electronic states, in our DFT code (577 atoms): 93 s on one H100.", "dielectric-dependent r²SCAN hybrid single point of the host alone in the dipole's cell, with a search for lower electronic states, in our DFT code (576 atoms): 90 s on one H100.", "r²SCAN relaxation of the host alone in the perfect supercell, with a search for lower electronic states, in our DFT code (576 atoms): 31 s on one H100.", "r²SCAN relaxation of the defect in the perfect supercell, with a search for lower electronic states, in our DFT code, 17 runs (577 atoms): 35 to 68 s each on one H100.", "HSE06 single point of the defect in the perfect supercell, with a search for lower electronic states, in our DFT code, 2 runs (577 atoms): 66 to 71 s each on one H100.", "HSE06 single point of the host alone in the perfect supercell, with a search for lower electronic states, in our DFT code (576 atoms): 67 s on one H100.", "dielectric-dependent r²SCAN hybrid single point of the defect in the perfect supercell, with a search for lower electronic states, in our DFT code (577 atoms): 94 s on one H100.", "dielectric-dependent r²SCAN hybrid single point of the host alone in the perfect supercell, with a search for lower electronic states, in our DFT code (576 atoms): 93 s on one H100."]}